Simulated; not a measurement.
{"formula": "BaY(PO4)2", "space_group": "C2/m", "property": "relaxed structure and formation energy", "method": {"name": "r²SCAN", "program": "dft", "known_error": "On oxides and halides in our tests, it missed measured formation enthalpies by 0.07 eV per atom and volumes by 1% on average. Its competing phases and elements may have used any of our builds. Put on one zero, their energies agreed within 0.13 meV per atom in nine of ten, but about one magnetic run in fifty ended in another state."}, "notes": ["A learned potential took the relaxation's first steps, and DFT finished it. No distortion of lower symmetry was looked for, except any that an order of spins or orbitals brings, so the crystal may be unstable against one.", "The hull is built from a list of measured and predicted phases of these elements, in the same method. Most of those were relaxed by a learned potential and then loosely by DFT, which in a few left the potential's cell as it was.", "In our tests the cohesive energies of 22 transition metals missed by 0.4 eV per atom on average, and a compound carries its elements' errors in proportion.", "A label such as O1 counts that element's sites, in the structure's order.", "The formation energy is relative to bcc Ba, hcp Y (ferromagnetic in r²SCAN, unlike the real metal; the moments lower that metal by about 40 meV per Y atom), black P (measured enthalpies usually start from red P or else from white P, which lies higher) and O₂ molecules.", "Our list of phases has no other structure of this formula, so none was compared.", "Where the moments lie on non-metals, the gap in r²SCAN can be far narrower than a hybrid functional's.", "r²SCAN can choose the wrong magnetic order, or give one to a crystal that really has none."], "caution": "Some of these results are doubtful; see the notes after them.", "structure": {"cell": {"a": 9.382, "b": 5.444, "c": 7.504, "beta": 95.67}, "sites": [["Ba", "2a", 0, 0, 0], ["Y", "2c", 0, 0, 0.5], ["P", "4i", 0.3462, 0, 0.7564], ["O", "4i", 0.183, 0, 0.7182], ["O", "4i", 0.3731, 0, 0.9666], ["O", "8j", 0.0887, 0.2679, 0.3155]], "relaxed_in": "r²SCAN", "before_relaxation": {"source": "a calculated one from the Alexandria database", "space_group": "P-3m1", "cell": {"a": 5.444, "c": 7.778}, "sites": [["Ba", "1a", 0, 0, 0], ["Y", "1b", 0, 0, 0.5], ["P", "2d", "1/3", "2/3", 0.2431], ["O", "2d", "1/3", "2/3", 0.0441], ["O", "6i", 0.1785, 0.8215, 0.3087]]}}, "values": {"formation_energy_eV_per_atom": -2.908, "energy_above_hull_meV_per_atom": 127, "cohesive_energy_eV_per_atom": 5.88, "band_gap_eV": 0.69, "gap_is_direct": false, "least_direct_gap_eV": 0.91, "density_g_per_cm3": 3.62, "volume_Å3_per_atom": 15.89, "magnetic_order": "ferromagnetic", "kind_of_order_is_decided_in_this_method": false, "net_moment_μB_per_formula_unit": 1.0, "dimensions_of_bonding": 3, "is_polar": false, "nearest_neighbours_Å": {"P–O": 1.52, "Y–O": 2.23, "Ba–O": 2.83}, "neighbours": {"Ba": "12 O (10 at 2.83 to 2.97 and 2 at 3.53 Å)", "Y": "6 O (4 at 2.23 and 2 at 2.25 Å) [YO₆ octahedron, angles 82 to 98°]", "P": "4 O (2 at 1.52, 1 at 1.53 and 1 at 1.57 Å)", "O1": "1 P at 1.53 Å, 1 Y at 2.25 Å and 1 Ba at 2.85 Å", "O2": "1 P at 1.57 Å and 3 Ba (2 at 2.97 and 1 at 3.53 Å)", "O3": "1 P at 1.52 Å, 1 Y at 2.23 Å and 1 Ba at 2.83 Å"}, "shortest_distances_of_other_pairs_Å": {"Ba–P": 3.51, "Ba–Y": 3.75}, "lowest_mixture_of_other_formulas": [{"formula": "YPO4", "space_group": "I4_1/amd", "share_of_atoms": 0.5, "formation_energy_eV_per_atom": -3.301, "structure_is_from": "the Materials Project"}, {"formula": "Ba2P2O7", "space_group": "Pnma", "share_of_atoms": 0.458, "formation_energy_eV_per_atom": -3.018, "structure_is_from": "the Materials Project"}, {"formula": "O2", "space_group": "C2/m", "share_of_atoms": 0.042, "formation_energy_eV_per_atom": -0.028, "structure_is_from": "the Materials Project"}], "energy_above_that_mixture_meV_per_atom": 127}, "notes_on_the_results": {"notes": ["The crystal's relaxation began in space group P-3m1 with 12 atoms in the primitive cell, and didn't keep that symmetry.", "Through its 12 O, Ba shares faces with 2 Y, and edges with 6 Ba and 6 P. Through its 6 O, Y shares faces with 2 Ba, and corners with 6 P. Through its 4 O, P shares edges with 3 Ba, and corners with 3 Y.", "The magnetic order is undecided, since the lowest states are too close to rank with confidence.", "The gap depends on the order: in r²SCAN and on the same k-points, another state, with opposed spins and no net moment, has a gap that is 0.16 eV wider.", "The band gap is indirect, from Γ to the zone-boundary point k = (1, 0, −0.5). Both edges of the gap belong to the minority spin. The least direct gap within one spin lies at the zone-boundary point k = (0, 0, 0.5). Here k is in the reciprocal axes of the conventional cell."]}, "run_times": {"relaxation_and_ground_state": ["The learned potential PET-MAD, first guess at the structure, which DFT may not use (12 atoms): 18 s on 4 vCPUs (Intel Xeon).", "r²SCAN single point, 5 runs (12 atoms): from 8 s (144 k-points, light settings) to 20 s (144 k-points, spin-polarised, light settings) on 4 vCPUs (AMD EPYC), summing to 62 s.", "r²SCAN single point, 16 runs (spin-polarised): from 11 s (24 atoms, 72 k-points, light settings) to 92 s (48 atoms, 144 k-points) on 16 vCPUs (AMD EPYC), summing to 7.5 min.", "r²SCAN relaxation, 5 runs (spin-polarised): from 11 s (24 atoms, 48 k-points, 2 steps) to 4.0 min (48 atoms, 54 k-points, 13 steps) on 16 vCPUs (AMD EPYC), summing to 7.1 min.", "r²SCAN single point with band energies, 2 runs (12 atoms, 196 k-points, spin-polarised): 14 s (bands at 45 k-points) and 17 s (bands at 183 k-points) on 16 vCPUs (AMD EPYC).", "Together these used 4.1 vCPU-hours."]}}